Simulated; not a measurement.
{"material": "amorphous As₃₂Ge₃₁Te₃₇", "family": "infrared chalcogenide glasses", "design": {"base": "As", "second": "Ge", "second_percent": 31, "third": "Te", "third_percent": 37, "fourth": null, "fourth_percent": 0}, "nominal_atomic_percent": {"As": 32.0, "Ge": 31.0, "Te": 37.0}, "method": "A learned potential (a NEP) cooled 6 melts of about 100 atoms (starting temperature 1200 K) at 0.7 K/ps, under 0.3 GPa, and another, PET-MAD, annealed them. r²SCAN+rVV10 then relaxed each glass's atoms and volume at 0 K. The melts were cooled under a load, which was chosen to bring six trial glasses near their measured densities. So fast a quench leaves more disorder than a real glass has, and the composition may really crystallise or unmix. The cells were relaxed in r²SCAN+rVV10 at one k-point, without spin, first by VASP and then more tightly by our DFT code, which moved a cell's atoms by up to 0.18 Å. The density, the neighbours, the spectrum and HSE06's levels are our DFT code's, of the cells as it left them. The moduli, the formation energy and any dielectric constant are VASP's, of the cells as VASP had left them. A cell counts as relaxed if no force is over 0.15 eV/Å. A learned potential proposes how the ions follow a strain or a field, and directions in which it slides are pinned. That can leave one cell's modulus a fifth too high. The moduli are Voigt's averages, an upper bound. Neighbours are counted within 0.4 Å of the sum of their covalent radii but not across four-membered rings, and their means are over the atoms. The mean bond length averages each kind of bond's median. The formation energy is from the elements' crystals and molecules, whose runs had their own cutoff and k-meshes, with no correction. The electrons' responses are plain r²SCAN's. The spectrum is our DFT code's, of independent electrons on a 2×2×2 mesh, with the empty bands raised by HSE06's shift. Tauc's line is fitted where α is 100,000 to 400,000 per cm. The index is at 1550 nm, from that spectrum alone. The index leaves out the defects' absorption, below the Tauc gap or under 0.25 eV in r²SCAN. A nearly gapless cell's index can be a fifth from the others'. In plain r²SCAN the mean gap of the cells is 0.40 eV at Γ, but 0.26 eV on the spectrum's mesh, so a gap at Γ can overstate a cell's band gap.", "check_against_measurements": {"summary": "Against measurements on chalcogenide films and glasses, this method's mean error, and its root-mean-square error in a change, were: density 3% low and 4% (32 cases, and 1 with no value); Young's modulus 14% low and 20% (32 cases); index 7% high and 11% (18 cases); dielectric constant κ 4% high and 24% (8 cases, and 2 with no value); Tauc gap 22% low and 29% (27 cases). Over amorphous materials of all sorts, they were 1% high and 2% for 50 bond lengths, and 1% high and 13% for 53 coordination numbers. Between like materials the Tauc gap did no better than predicting no change. There were too few cases to judge dielectric constant κ. No formation energy or thermal conductivity was compared. The check didn't have our DFT code's relaxation, spectra and levels, so the errors with those are untested.", "properties": {"density": {"bar": "met", "least_change_taken_as_resolved": "10%"}, "Young's modulus": {"bar": "missed, with an error in a change of 20%, against a bar of 13% and 44% for predicting no change", "least_change_taken_as_resolved": "22%"}, "refractive index": {"bar": "missed, with an error in a change of 11%, against a bar of 3.5% and 22% for predicting no change", "least_change_taken_as_resolved": "13%"}, "mean bond length": {"bar": "missed, with an error in a change of 2.7% among films, against a bar of 2% and 22% for predicting no change", "least_change_taken_as_resolved": "4%"}, "mean coordination number": {"bar": "missed, with an error in a change of 13% (15% among films), against a bar of 10% and 69% for predicting no change", "least_change_taken_as_resolved": "17%"}}, "failed": {"Tauc gap, between like materials": "an error in a change of 29%, against a bar of 9% and 24% for predicting no change"}}, "density_g_per_cm3": {"mean": 5.247, "standard_error": 0.024, "cells": 6}, "youngs_modulus_gpa": null, "refractive_index": {"mean": 4.326, "standard_error": 0.071, "cells": 6}, "static_dielectric_constant": {"mean": 24.448, "standard_error": 2.733, "cells": 3}, "tauc_gap_ev": {"mean": 0.54, "standard_error": 0.016, "cells": 6}, "mean_coordination": {"mean": 2.943, "standard_error": 0.003, "cells": 6}, "mean_bond_length_angstrom": {"mean": 2.577, "standard_error": 0.005, "cells": 6}, "formation_energy_ev_per_atom": {"mean": 0.077, "standard_error": 0.003, "cells": 6}, "reuss_lower_bound_on_youngs_modulus_gpa": null, "neighbours": {"As": {"As": {"number": 1.312, "median_distance_angstrom": 2.485}, "Ge": {"number": 1.203, "median_distance_angstrom": 2.482}, "Te": {"number": 0.505, "median_distance_angstrom": 2.639}}, "Ge": {"As": {"number": 1.242, "median_distance_angstrom": 2.482}, "Ge": {"number": 0.419, "median_distance_angstrom": 2.512}, "Te": {"number": 2.065, "median_distance_angstrom": 2.651}}, "Te": {"As": {"number": 0.437, "median_distance_angstrom": 2.639}, "Ge": {"number": 1.73, "median_distance_angstrom": 2.651}, "Te": {"number": 0.054, "median_distance_angstrom": 2.859}}}, "spectrum": {"note": "Near and below the gap it includes the defect states that so fast a quench leaves. There one cell's transition can dominate, and so coarse a mesh can exaggerate it. Points that those lowest transitions dominate are left out.", "photon_energy_ev": [1.0, 1.5, 2.0, 2.5, 3.0, 3.5], "epsilon_2": [5.935, 9.631, 12.035, 13.283, 14.459, 14.865]}, "each_cells_hse06_gap_between_levels_at_gamma_ev": [0.651, 0.646, 0.583, 0.801, 0.555, 0.556], "hse06_shift_of_the_spectrum_ev": 0.293, "each_cells_refractive_index": [4.604, 4.324, 4.264, 4.239, 4.106, 4.429], "notes_on_the_results": {"why_null": "Values of youngs_modulus_gpa and reuss_lower_bound_on_youngs_modulus_gpa that aren't known to be sound are left out.", "remarks": ["Cell 4 gave no response to a field. The electrons didn't reach self-consistency.", "HSE06's highest filled and lowest empty levels at Γ may be a defect's.", "HSE06's shift is how much further apart it puts the six levels on each side of the gap, on average, than r²SCAN does.", "Tauc's line is fitted to the cells' mean r²SCAN spectrum of independent electrons, raised by HSE06's shift, where α is 100,000 to 400,000 cm⁻¹.", "The cells that have a spectrum have a mean density of 5.247 g/cm³.", "These cells' mean spectrum absorbs at the index's wavelength (α is about 40,000 cm⁻¹), so that figure is the real part."]}, "run_times": ["melt and quench on a learned NEP in LAMMPS, and an anneal on PET-MAD-S 1.6, 6 runs (100 atoms): 1,640 to 2,035 s each on 4 vCPUs (AMD EPYC).", "r²SCAN+rVV10 relaxation in our DFT code, 6 runs (100 atoms): 54 to 288 s each on 8 vCPUs (AMD EPYC, Intel Xeon).", "r²SCAN optical spectrum and HSE06 levels in our DFT code, 6 runs (100 atoms): 105 to 245 s each on 16 vCPUs (AMD EPYC, Intel Xeon)."]}